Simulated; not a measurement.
{"series": "Al(N(CH3)2)I2*, on the clean faces of conductors", "what_changes": "the face", "about": "These values are gathered from the members' own records, and the series may have further members that aren't given here. A pair of members is compared in the methods that have both. The methods disagree on it if two put it in opposite orders, each by more than any stated margin, and it's otherwise too close to tell if one is within that margin. Signs are counted likewise. A percentage is null where the mean size is within the margin. Agreement between methods doesn't show that they're right.", "quantities": [{"quantity": "the energy of Al(N(CH3)2)I2(g) → Al(N(CH3)2)I2*, in eV", "methods_and_checks": ["Plane-wave PAW DFT. rev-vdW-DF2 made the structures and vibrations, from starts that learned potentials proposed, and r²SCAN+rVV10, optB88-vdW and RPBE are single points on those structures. optB88-vdW is close kin to rev-vdW-DF2, so their agreement shows little, and RPBE has no dispersion, so it binds large fragments too weakly. A star marks what is adsorbed. Each fragment is alone in its cell on a clean face, where a film that grows is crowded and rough. Energies are electronic, with no zero-point energy unless they say so. Against 9 binding energies of H, O and small molecules on Ru, Rh and Ir, derived from measurements, the mean absolute error was 0.33 eV (29% of the mean size) in rev-vdW-DF2, 0.49 (43%) in r²SCAN+rVV10, 0.33 (29%) in optB88-vdW and 0.29 (25%) in RPBE. In rev-vdW-DF2, all of them were too strong. RPBE's error is mostly that of NH₃ and two alkanes, which it binds too weakly or not at all. In rev-vdW-DF2, 7 differences between them of over 0.2 eV (0.61 on average) were 25% off, and 100% had the right sign. So rev-vdW-DF2 missed our pass mark (0.2 eV and 25%, with differences under 50% off and 85% right in sign). Trends between faces are barely tested. No measured case had a halogen, a precursor or a large ligand, or was on Mo or a compound. In all 26 whole reactions that were checked against tabulated enthalpies (of metal halides, carbonyls and RuO₄), all four methods put the way from the gaseous precursor to the film too far uphill, by a mean 1.6 to 1.9 eV a molecule (47% to 57% of the mean size). Their spread doesn't show this error, and how it's shared among the steps is unknown."], "members": [{"member": "Al₃Sc(111)", "rev-vdW-DF2": -2.39, "r²SCAN+rVV10": -2.4, "optB88-vdW": -2.44, "RPBE": -0.96}, {"member": "Al₃Ti(110)", "rev-vdW-DF2": -2.71, "r²SCAN+rVV10": -2.8, "optB88-vdW": -2.7, "RPBE": -1.36}, {"member": "D0₂₃-ZrAl₃(110)", "note": "In DFT 3 of its 5 starts didn't stay whole, and the lowest of those became Al(N(CH3)2)I* + I*, so this minimum may be a high and short-lived one, whose energy is no guide to how strongly the face binds it.", "rev-vdW-DF2": -2.84, "r²SCAN+rVV10": -2.97, "optB88-vdW": -2.81, "RPBE": -1.51}, {"member": "γ-TiAl(110)", "note": "In DFT 1 of its 5 starts didn't stay whole, and the lowest of those became Al(N(CH3)2)I* + I*, so this minimum may be a high and short-lived one, whose energy is no guide to how strongly the face binds it.", "rev-vdW-DF2": -2.62, "r²SCAN+rVV10": -2.76, "optB88-vdW": -2.62, "RPBE": -1.34}, {"member": "η₂-CuAl(001)", "rev-vdW-DF2": -2.8, "r²SCAN+rVV10": -2.98, "optB88-vdW": -2.91, "RPBE": -1.48}, {"member": "θ-CuAl₂(001)", "rev-vdW-DF2": -2.42, "r²SCAN+rVV10": -2.56, "optB88-vdW": -2.51, "RPBE": -1.15}, {"member": "θ-CuAl₂(101)", "rev-vdW-DF2": -2.31, "r²SCAN+rVV10": -2.58, "optB88-vdW": -2.38, "RPBE": -0.95}], "agreement": {"margin": 0.05, "all methods but RPBE": {"on_each_member's_sign": {"agree": 7, "disagree": 0}, "on_each_pair's_order": {"agree": 16, "disagree": 1, "too_close_to_tell": 4}}, "all methods": {"on_each_member's_sign": {"agree": 7, "disagree": 0}, "on_each_pair's_order": {"agree": 16, "disagree": 1, "too_close_to_tell": 4}}, "r²SCAN+rVV10 against rev-vdW-DF2": {"on_each_member's_sign": {"agree": 7, "disagree": 0}, "on_each_pair's_order": {"agree": 16, "disagree": 1, "too_close_to_tell": 4}, "mean_difference": -0.137, "mean_absolute_difference_as_percent_of_the_mean_size": 5.3, "mean_absolute_difference_in_changes_between_members_as_percent_of_their_mean_size": 35.9}, "optB88-vdW against rev-vdW-DF2": {"on_each_member's_sign": {"agree": 7, "disagree": 0}, "on_each_pair's_order": {"agree": 19, "disagree": 0, "too_close_to_tell": 2}, "mean_difference": -0.04, "mean_absolute_difference_as_percent_of_the_mean_size": 2.0, "mean_absolute_difference_in_changes_between_members_as_percent_of_their_mean_size": 25.6}, "RPBE against rev-vdW-DF2": {"on_each_member's_sign": {"agree": 7, "disagree": 0}, "on_each_pair's_order": {"agree": 17, "disagree": 0, "too_close_to_tell": 4}, "mean_difference": 1.33, "mean_absolute_difference_as_percent_of_the_mean_size": 51.6, "mean_absolute_difference_in_changes_between_members_as_percent_of_their_mean_size": 24.8}}}]}